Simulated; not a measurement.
{"formula": "CdGa2S4", "space_group": "I-4", "property": "a U for most anions' p and metals' d shells, and the gap", "method": {"name": "ACBN0, starting from the crystal as relaxed in r²SCAN", "program": "Octopus 16.4; Quantum ESPRESSO 7.5", "run_in": "PBEsol+U by ACBN0", "as_run": ["Octopus calculated a U, less its J, for each shell below, from its own orbitals and occupations by ACBN0, self-consistently in PBEsol, without spin or spin–orbit coupling and with no atom moved."], "by_quantity": ["band gap: PBEsol with ACBN0's U's"], "in_general": "ACBN0 gives most anions' p shells and most metals' filled or filling d shells a U, from their Hartree–Fock energy, self-consistently in PBEsol without spin–orbit coupling. Its orbitals aren't orthogonalised, which can change gaps by 1 eV. A magnet starts from its ground state's order, and its orbitals' states aren't searched. On 67 crystals, four magnetic, our tests missed measured gaps by 0.5 eV on average, and by up to 2.4. Octopus calculates the U's and the bands, and Quantum ESPRESSO checks the gap with the same U's. Our own scripts read the gaps from them."}, "notes": ["Octopus calculated a U, less its J, for each shell below, from its own orbitals and occupations by ACBN0, self-consistently in PBEsol, without spin or spin–orbit coupling and with no atom moved.", "The band edges were sought on the k-mesh, and at the ground state's own edges and nearest valleys."], "values": {"band_gap_by_ACBN0_in_eV": 3.26, "mean_U_of_the_most_electronegative_anion's_p_shell_by_ACBN0_in_eV": 4.7}, "structure": {"cell": {"a": 5.6, "c": 10.198}, "sites": [["Cd", "2a", 0, 0, 0], ["Ga", "2b", 0, 0, 0.5], ["Ga", "2c", 0, 0.5, 0.25], ["S", "8g", 0.2332, 0.2271, 0.6354]], "relaxed_in": "r²SCAN", "starting_structure": "a measured one from the Crystallography Open Database"}, "notes_on_the_results": {"notes": ["Hubbard U: Cd 4d 6.90, Ga1 3d 19.87, Ga2 3d 19.86 and S 3p 4.65 eV. No other shell gets one. A state counts towards a U by its share on that shell, so the U is smaller, often by half, where the shell's band mixes with another.", "Band gap: those U's give 3.26 eV (Quantum ESPRESSO, which checks it, gives 3.29 eV). It is direct. In plain PBEsol, on the same structure, the gap is 2.11 eV."]}, "run_times": {"this_calculation": ["Octopus, PBEsol ACBN0 self-consistent DFT+U ground state with a second run without U (7 atoms, 4×4×4 k-mesh, 38×34×38 real-space grid): 11 min on 16 vCPUs (Intel Xeon)."]}}